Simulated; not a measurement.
{"formula": "MnRhAs2", "space_group": "Pmn2_1", "property": "Bader charges", "method": {"name": "r²SCAN, with Bader's analysis of the density", "program": "our DFT code", "known_error": "In our tests on over 100 crystals, our DFT code's and VASP's mean charges of an element differed by 0.01 e in the median, and by about 0.3 e at most, in perchlorates, where our DFT code's match a calculation with all the electrons."}, "notes": ["Sites are numbered by element in the order of the structure's list, and are given only where an element's atoms differ by 0.05 e or more.", "A Bader charge is not an oxidation state: in a salt it's usually smaller, and in an alloy it also counts how the atoms share the space.", "Our own script averages the atoms' charges, and gives any maximum of the density on a bond between two like atoms of a non-metal or metalloid to those atoms.", "Electrons between the atoms, as in an electride, count as an atom's unless the density has a maximum there.", "The remaining notes are on the crystal's structure and ground state.", "r²SCAN can give a metal moments that are too large, or that the real one lacks, and can choose the wrong order."], "values": {"mean_charges_e": {"Mn": 0.91, "Rh": -0.17, "As": -0.37}, "charges_of_unlike_sites_e": {"As1": -0.34, "As2": -0.4}, "mean_basin_volumes_Å3": {"Mn": 11.0, "Rh": 16.4, "As": 18.8}}, "structure": {"cell": {"a": 3.707, "b": 5.605, "c": 6.25}, "sites": [["Mn", "2a", 0, 0.2395, 0], ["Rh", "2a", 0, 0.7483, 0.084], ["As", "2a", 0, 0.0555, 0.3751], ["As", "2a", 0, 0.5359, 0.7092]], "relaxed_in": "r²SCAN", "starting_structure": "a calculated one from the Open Quantum Materials Database"}, "ground_state": {"method": "r²SCAN", "program": "our DFT code", "energy_above_hull_meV_per_atom": 56, "magnetic_order": "ferromagnetic"}, "run_times": {"this_property": ["Our DFT code, r²SCAN single point with Bader charges (8 atoms, 720 k-points, spin-polarised): 1.9 min on 16 vCPUs (Intel Xeon)."]}}